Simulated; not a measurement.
{"formula": "CsBF4", "space_group": "Pnma", "property": "barrier to an ion's migration", "of": {"ion": "Cs", "charge": 1, "mechanism": "vacancy", "path": "the easiest"}, "method": {"name": "r²SCAN in a supercell, on paths from nudged elastic bands in the learned potential PET-MAD", "program": "The DFT code, with UPET 0.3.1 and ASE 3.30 for the paths", "known_error": "For vacancies of singly charged cations in eleven crystals in our tests, plain r²SCAN missed measured barriers by 0.1 eV on average, and at worst by 0.3 eV."}, "notes": ["The barrier is the least energy, above the lowest form of one isolated vacancy, at which the hops that were found join into an endless path. The energy to make the vacancy, its binding to other defects, and zero-point motion are left out.", "The supercell has 48 atoms and repeats every 9.5 Å, with the crystal's lattice held. The vacancy is made by removing Cs⁺, against a uniform background charge, so no polaron goes with it.", "The potential's own figures and the size corrections come from structures that the learned potential PET-MAD relaxed and DFT didn't. The potential was trained on r²SCAN, and has no notion of charge.", "Each energy has its own size correction, for the strain between the defect and its periodic copies, which the potential finds in a cell of 288 atoms. By a sum over point charges, the charge's interaction with its copies makes the barrier too high by about 0.6 eV divided by the static permittivity, which wasn't calculated.", "The search follows a limited number of forms and hops, and can miss a lower path.", "Fixed settings of the search for hops, unless a run says otherwise: BFGS relaxes the defect's forms to 0.015 eV/Å or for 150 steps, whichever comes first. Each hop is first relaxed halfway along, in up to 5 of the roomiest ways past the atoms in between. Only hops that may bear on a barrier, and a few more, get a band, by one of those ways. Another way gets one only if its middle lies below that band's top, so a lower way can be missed. A band starts with 5 to 9 images between its ends, and has springs of 1 eV/Å² and the improved tangent. FIRE moves it to 0.3 eV/Å or for 25 steps, and then, with its top image climbing and looser limits for the others, to 0.04 eV/Å or for 80 steps. A band that passes a resting place is split there. A top image that hasn't settled is then moved on its own, by BFGS. A hop is given up if its ends relax to other places, if over 0.12 eV/Å is left on its top image, or if an atom jumps over 2.2 Å between images. In a larger cell BFGS relaxes each form and saddle to 0.01 eV/Å or for 110 steps, with a saddle kept from moving along its unstable mode, or along its band if none is found. It counts as lost there if its fastest atom's distance to one of its 4 nearest neighbours changes by over 0.3 Å. Any band still running 120 minutes into the search is stopped, and so is any relaxation at 180 minutes.", "Fixed settings of the denser bands in PET-MAD: up to 12 hops that still have no saddle, and may decide the easiest path or the barrier that was asked for, get such bands from two starts, and keep the lower. Those have 7 to 35 images between their ends, whatever number the run has set, and springs of 5 eV/Å². FIRE moves them whole for up to 250 steps, and only then do their top images climb, by BFGS. They are given up 220 minutes into the search, and in this potential the search's other two limits on time are 180 minutes longer than usual.", "Fixed settings of DFT's correction of a hop: it takes up to 10 quasi-Newton steps, which start from the potential's force constants and move no atom over 0.2 Å. They end once the next is predicted to change the energy by under 0.02 eV, or 0.06 after the last that is allowed, and that change is added. A saddle whose first forces reach 0.15 eV/Å (rms) is also tested by a step off it, if any step is left.", "The remaining notes are on the crystal's structure and ground state.", "The gap of a halide in r²SCAN is typically 25 to 35% too narrow, by our tests."], "caution": "The crystal's structure or ground state is in some doubt; see the notes after the results.", "structure": {"cell": {"a": 9.73, "b": 5.702, "c": 7.653}, "sites": [["Cs", "4c", 0.1967, 0.25, 0.1559], ["B", "4c", 0.0406, 0.25, 0.7047], ["F", "4c", 0.1237, 0.25, 0.556], ["F", "4c", 0.4013, 0.25, 0.8405], ["F", "8d", 0.0693, 0.0494, 0.806]], "relaxed_in": "r²SCAN", "starting_structure": "a measured one from the Crystallography Open Database"}, "values": {"barrier_eV": 0.5, "path_crosses_the_crystal": "in the bc plane", "hops_calculated_in_DFT": [{"between": "two Cs sites", "length_Å": 4.88, "saddle_above_the_lowest_form_eV": 0.5}], "neighbours_of_the_moving_ion": {"at_the_limiting_saddle": "4 F at 2.87 to 3.03 Å, 4 more F at 3.37 to 3.59 Å and 4 B at 3.60 to 4.05 Å", "nearest_other_atom_there": "F at 3.64 Å", "nearest_F_when_it_is_on_its_lattice_site": "12 at 3.07 to 3.43 Å"}, "size_correction_in_the_barrier_eV": -0.11, "by_the_learned_potential_alone": {"barrier_eV": 0.52, "energies_along_the_limiting_hop_without_size_correction_eV": [0.0, 0.13, 0.35, 0.56, 0.6, 0.62, 0.63, 0.5, 0.25, 0.09, 0.0], "limiting_hop_bows_by_Å": 0.5}}, "ground_state": {"method": "r²SCAN", "program": "dft", "energy_above_hull_meV_per_atom": 0, "magnetic_order": "none"}, "notes_on_the_results": {"notes": ["For the vacancy, DFT's energy is that of a structure which the potential relaxed and DFT didn't, since DFT's forces on it were already small.", "On the potential's vacancy and saddle, r²SCAN found forces of 0.15 eV/Å (rms). Relaxing the saddle in r²SCAN moved atoms by up to 0.08 Å. That took 1 step for the saddle.", "Of 5 candidate hops, the potential has a finished band for each. With no correction for the cell's size, it has the limiting hop's top at 0.63 eV. The lowest hops that this calculation left to the potential are one of 5.70 Å along b, with its top at 0.90 eV; one of 5.34 Å, at 1.04 eV; one of 5.07 Å in the ac plane, at 1.20 eV.", "Joining hops into one network in all three directions takes 0.96 eV without a size correction, by a calculation that rests partly on structures which only the potential relaxed.", "In the supercell the potential has 0.63 eV for the saddle that limits its own easiest path, and on the same structures, with no atom moved, a second potential, PET-OMat, has 0.67 eV.", "The remaining notes are on the crystal's structure and ground state.", "Learned potentials relaxed some other structures of this formula and put them higher, and DFT didn't calculate them, so one may still be lower."]}, "run_times": {"this_property": ["The learned potential PET-MAD, relaxations and nudged elastic bands for a vacancy's hops, then single points of the smaller cell in PET-OMat (47 atoms, at least 5 paths, minima and saddles relaxed again with 287 atoms): 16 min on 16 vCPUs (AMD EPYC).", "The learned potential PET-MAD, finite-difference Hessian to precondition DFT's steps, 2 runs (47 atoms): 42 to 43 s each on 4 vCPUs (AMD EPYC).", "r²SCAN single point, 4 runs (47 atoms, 1 k-point, charged cell): 15 to 19 s each on 4 vCPUs (AMD EPYC), summing to 67 s.", "Together these used 4.3 vCPU-hours."]}}